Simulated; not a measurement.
{"formula": "Tl4ZnCl6", "space_group": "Cc", "property": "Bader charges", "method": {"name": "r²SCAN+rVV10, with Bader's analysis of the density", "program": "our DFT code", "known_error": "In our tests on over 100 crystals, our DFT code's and VASP's mean charges of an element differed by 0.01 e in the median, and by about 0.3 e at most, in perchlorates, where our DFT code's match a calculation with all the electrons."}, "notes": ["A Bader charge is not an oxidation state: in a salt it's usually smaller, and in an alloy it also counts how the atoms share the space.", "Our own script averages the atoms' charges, and gives any maximum of the density on a bond between two like atoms of a non-metal or metalloid to those atoms.", "The values leave out spin–orbit coupling.", "The remaining notes are on the crystal's structure and ground state.", "Without spin–orbit coupling, the gap in r²SCAN+rVV10 of a halide of Tl or Pb is typically about 10% too narrow.", "With spin–orbit coupling a gap in r²SCAN+rVV10 is usually too narrow, so it needn't be nearer the real one than the gap without."], "caution": "The crystal's structure or ground state is in some doubt; see the notes after the results.", "values": {"mean_charges_e": {"Tl": 0.74, "Zn": 1.14, "Cl": -0.69}, "mean_basin_volumes_Å3": {"Tl": 30.8, "Zn": 11.6, "Cl": 30.0}}, "structure": {"cell": {"a": 16.603, "b": 6.412, "c": 12.339, "beta": 106.72}, "sites": [["Tl", "4a", 0, 0.0814, 0], ["Tl", "4a", 0.0582, 0.3896, 0.329], ["Tl", "4a", 0.1891, 0.1604, 0.7283], ["Tl", "4a", 0.3185, 0.2822, 0.1686], ["Zn", "4a", 0.3047, 0.1968, 0.4893], ["Cl", "4a", 0.0129, 0.1673, 0.7554], ["Cl", "4a", 0.1858, 0.0179, 0.472], ["Cl", "4a", 0.1222, 0.4221, 0.1169], ["Cl", "4a", 0.2809, 0.5108, 0.404], ["Cl", "4a", 0.3944, 0.0149, 0.4203], ["Cl", "4a", 0.3711, 0.2509, 0.6741]], "relaxed_in": "r²SCAN+rVV10", "starting_structure": "a calculated one from the Alexandria database"}, "ground_state": {"method": "r²SCAN+rVV10", "program": "our DFT code", "energy_above_hull_meV_per_atom": 40, "magnetic_order": "none"}, "notes_on_the_results": {"notes": ["The remaining notes are on the crystal's structure and ground state.", "The crystal's relaxation moved far from the starting structure."]}, "run_times": {"this_property": ["Our DFT code, r²SCAN+rVV10 single point with Bader charges (22 atoms, 72 k-points): 41 s on 16 vCPUs (Intel Xeon)."]}}